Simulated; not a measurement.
{"formula": "Y2O3", "space_group": "Ia-3", "property": "point defect", "of": {"defect": "S on O's site"}, "method": {"name": "DD-RSH-CAM supercell at one k-point, with the atoms relaxed from where r²SCAN left them after a search in PBEsol, and corrected for its size, with r²SCAN's changes of energy in a larger supercell of 160 atoms", "program": "VASP 6.6.1, with our DFT code for the band gap and the permittivities, and pydefect 0.10.1 for the correction", "known_error": "This sort of defect wasn't checked systematically, but donors' levels deeper than 0.1 eV were 0.4 eV from measured ones on average, and anion vacancies' 0.2 eV; those tests had no larger supercell and no relaxation in the hybrid."}, "notes": ["In our tests on nine oxides of Zn, Cd or main-group metals, DD-RSH-CAM's gap was always wider than the measured one, by 0.7 eV on average. So this gap may be too wide, and levels may lie nearer one edge or both than is given.", "The remaining notes are on the crystal's structure and ground state.", "The gap in r²SCAN is typically 20 to 30% too narrow, by our tests."], "caution": "Some of these results are doubtful; see the notes after them.", "values": {"host_band_gap_eV": 7.06, "stable_charges": null, "transition_levels": [{"charges": "+4/+2", "above_valence_band_eV": 2.16, "below_conduction_band_eV": 4.89}, {"charges": "+2/0", "above_valence_band_eV": 2.78, "below_conduction_band_eV": 4.27}, {"charges": "0/-1", "above_valence_band_eV": null, "below_conduction_band_eV": null}, {"charges": "-1/-2", "above_valence_band_eV": null, "below_conduction_band_eV": null}]}, "structure": {"cell": {"a": 10.61}, "sites": [["Y", "8a", 0, 0, 0], ["Y", "24d", 0.2826, 0, 0.25], ["O", "48e", 0.0983, 0.1408, 0.6299]], "relaxed_in": "r²SCAN", "starting_structure": "a measured one from the Crystallography Open Database"}, "ground_state": {"method": "r²SCAN", "program": "our DFT code", "energy_above_hull_meV_per_atom": 0, "magnetic_order": "none"}, "notes_on_the_results": {"notes": ["Charges from +4 to −2 were calculated, in a supercell of 80 atoms whose images lie 10.6 Å apart. There, at one mean-value k-point, away from Γ, VASP relaxed 49 defect structures with PBEsol, and then, with r²SCAN, the best at each charge that the defect held. A relaxation stops, often at its first step in the second functional, once it is predicted to gain under 4 meV more in the first or 8 meV in the second, and that gain is counted. One that runs out of steps may have up to 50 meV left. The size correction (after Kumagai and Oba) uses a static permittivity of 12.8.", "VASP then relaxed the perfect cell and eight of the defect's structures in DD-RSH-CAM, on the same lattice. The perfect cell's atoms moved by up to 0.02 Å, which gained 0.07 eV, and the defect's structures were given the same moves beforehand. The valence-band top is the perfect cell's highest level, moved by r²SCAN's step from its k-point to the true top, and the gap of 7.1 eV is DD-RSH-CAM's by our DFT code. DD-RSH-CAM's share of exact exchange falls from 100% at short range to 27% at long range, which is the inverse of the crystal's electronic permittivity, and is half way between at 0.3 Å.", "The study in r²SCAN has these doubts. At a charge of −1, but for the move of the conduction-band bottom to HSE06's, electrons are bound hardly more deeply than in the perfect crystal, if at all, and may lie on the host. So that charge isn't counted. Whether a charge more negative than 0 is stable isn't known, since that turns on an energy that this method can't give. The hybrid started only from its structures, so a level beside a charge of −1 isn't settled here either.", "With r²SCAN, VASP also relaxed the states that are stable or nearly so in a larger supercell, of 160 atoms whose images lie 15.0 Å apart, and corrected them likewise. That changed their energies by +0.17 eV at +4, +0.14 eV at +3, +0.03 eV at +2, −0.03 eV at +1, −0.04 eV at 0, 0.00 eV at −1 and +0.08 eV at −2. DD-RSH-CAM wasn't run in that cell, and its energies at those charges are given the same changes.", "As the Fermi level rises through the gap, the defect's charge seems to go from +4 to +2, then 0, then −1, then −2. (+4/+2) lies 2.16 eV above the valence-band top and 4.89 eV below the conduction-band bottom. It takes more than one electron at once (negative U), and there the charge +3 lies 0.92 eV higher. (+2/0) lies 2.78 eV above the valence-band top and 4.27 eV below the conduction-band bottom. It takes more than one electron at once (negative U), and there the charge +1 lies 0.37 eV higher. (0/−1) isn't settled, and came out 6.27 eV above the valence-band top and 0.78 eV below the conduction-band bottom. (−1/−2) isn't settled, and came out 6.84 eV above the valence-band top and 0.22 eV below the conduction-band bottom.", "Counting from the valence-band top, the study from r²SCAN's energies, in HSE06's gap of 5.7 eV, has (+4/+2) at 0.93 eV; (+2/0) at 1.67 eV; (0/−1) at 5.19 eV. That puts (+4/+2) 4.72 eV, (+2/0) 3.98 eV and (0/−1) 0.46 eV below HSE06's conduction-band bottom. Not all of that study's levels are settled.", "At a charge of 0, it has 4 Y at 2.48 to 2.71 Å and 2 O at 2.92 to 2.99 Å, where O had 4 Y at 2.26 to 2.31 Å and 1 O at 2.92 Å, and lies 0.4 Å off the site. At a charge of −1, with one unpaired electron and 77% of the atoms' spin on four Y, it has 4 Y at 2.49 to 2.70 Å and 2 O at 2.94 to 3.00 Å, where O had 4 Y at 2.26 to 2.31 Å and 1 O at 2.92 Å, and lies 0.4 Å off the site. At a charge of −2, it has 4 Y at 2.49 to 2.69 Å and 2 O at 2.95 to 3.00 Å, where O had 4 Y at 2.26 to 2.31 Å and 2 O at 2.92 to 3.14 Å, and lies 0.4 Å off the site. At a charge of +2, it has 1 O at 1.67 Å, where O had 4 Y at 2.26 to 2.31 Å (of which 4 Y are now 2.54 to 3.72 Å away), and lies 1.3 Å off the site. At a charge of +4, it has 2 O at 1.58 Å, where O had 4 Y at 2.26 to 2.31 Å (of which 4 Y are now 2.83 to 4.71 Å away), and lies 2.2 Å off the site.", "The defect's own relaxation in DD-RSH-CAM gained 0.23 eV at +4, 0.39 eV at +3, 0.09 eV at +2, 0.07 eV at +1, 0.02 eV at 0, 0.05 eV at −1 and 0.05 eV at −2.", "The following capture's numbers are only for information, and aren't settled, since one of its two states isn't counted as stable. At a charge of +2 the defect can capture an electron from the conduction-band bottom, which frees 3.90 eV. The atoms then move, by 4.0 amu^½ Å in mass-weighted distance, and give 2.30 eV to phonons, so the emission peaks at 1.60 eV. Of that relaxation, 0.35 eV is the correction for the cell's size, mostly for the ions' polarisation beyond it. The motion and its forces are only those within the cell. By the forces that set off that motion, the phonons' mean energy is 54 meV, and so the Huang–Rhys factor is 43. That makes the band 0.83 eV wide at half its height in the cold, and 0.94 eV at 300 K. The two states' parabolas cross 0.28 eV up, which is the classical barrier to capture without light. Any error in DD-RSH-CAM's gap passes into these energies. This capture is at the level (+2/+1), 3.16 eV above the valence-band top and 3.90 eV below the conduction-band bottom. That isn't among the levels above, since the state at a charge of +1 misses being stable by 0.37 eV where it comes nearest. In that state, with one unpaired electron and 84% of the atoms' spin on one O and one S, it has 1 O at 2.36 Å and 3 Y at 2.50 to 2.65 Å, where O had 4 Y at 2.26 to 2.31 Å (of which 1 Y is now 3.14 Å away), and lies 0.8 Å off the site.", "That near the conduction-band bottom, and at so high a charge, (−1/−2) may not lie in the gap at all, given the error of the correction for the cell's size.", "No charge more positive than +4 was calculated, though it may reach one, so a level may be missing. At a charge of +4 it has moved so far that it is really an interstitial beside a vacancy. An electron that might trap itself beside it wasn't sought. Only the nearest neighbours are listed, so longer bonds may be left out.", "The remaining notes are on the crystal's structure and ground state.", "Only estimates put some other structures of this formula higher, so one may still be lower. They rest partly on a stored DFT result in ABINIT's r²SCAN, shifted by a fit to the scale of our DFT code's r²SCAN, and partly on structures that a learned potential relaxed, and DFT didn't."]}, "run_times": {"this_property": ["Our DFT code, r²SCAN DFPT permittivity and Born charges with their ground state (40 atoms, 3×3×3 k-mesh, further k-points of its own for the field's response): 73 s on 4 vCPUs (AMD EPYC 9R45).", "Our DFT code, RPA@r²SCAN dielectric matrix at one q-point with its ground state (40 atoms, 1 k-point, 2,492 empty bands, 100 eV screening cutoff): 53 s on 16 vCPUs (AMD EPYC).", "Our DFT code, DD-RSH-CAM single point (40 atoms, 2×2×2 k-mesh): 71 s on 16 vCPUs (AMD EPYC).", "Our DFT code, DD-RSH-CAM's screened stand-in single point with band energies (40 atoms, 2×2×2 k-mesh, bands at 2 k-points): 2.0 min on 16 vCPUs (AMD EPYC).", "Our DFT code, r²SCAN single point (40 atoms, 3×3×3 k-mesh): 11 s on 4 vCPUs (Intel Xeon 6975P-C).", "Our DFT code, HSE06 single point with band energies (40 atoms, 2×2×2 k-mesh, bands at 2 k-points): 1.7 min on 16 vCPUs (AMD EPYC).", "Our DFT code, r²SCAN single point with band energies (40 atoms, 32 k-points, bands at 4 k-points): 79 s on 4 vCPUs (AMD EPYC 7R43).", "Our DFT code, r²SCAN DFPT Γ-point phonons, permittivity and Born charges with their ground state (40 atoms, 3×3×3 k-mesh, further k-points of its own for the field's response): 6 s on one H100 GPU.", "pydefect, finite-size charge corrections, 75 runs: 2 to 5 s each on 4 vCPUs, summing to 3.0 min.", "Its runs, timed or not, include those on the perfect crystal, and the semilocal search for the defect's structures."]}}